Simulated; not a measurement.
{"formula": "MnAl", "space_group": "I4_1/amd", "property": "magnetic ground state among collinear orders", "method": {"name": "r²SCAN", "program": "dft", "known_error": "On metals of V to Ni other than oxides and halides in our tests, it told rightly whether a magnet has a net moment or is an antiferromagnet in 82 of 96, made strong magnets' net moments 14% too large on average, and gave moments to 13 of 22 that have no magnetic order. Its competing phases and elements may have used any of our builds. Put on one zero, their energies agreed within 0.13 meV per atom in nine of ten, but about one magnetic run in fifty ended in another state."}, "notes": ["The moments are spins alone, and a site's is that within a sphere whose radius is about 0.4 of its atom's shortest bond.", "Moments that are too large can reverse the polarisation's sign, as they do in iron.", "In our tests r²SCAN made most magnetic metals' net moments too large, a few by over half. A weak moment can be several times too large, and even a large one may not be real.", "r²SCAN's large moments on Mn made several metals' volumes over 5% too large in our tests."], "caution": "Some of these results are doubtful; see the notes after them.", "values": {"magnetic_order": "ferromagnetic", "kind_of_order_is_decided_in_this_method": true, "net_moment_μB_per_formula_unit": 3.01, "magnetisation_T": 1.26, "site_moments_μB": {"Mn": 3.17, "Al": -0.14}, "spin_polarisation_at_fermi_level_percent": -36, "list_of_orders": [{"order": "parallel spins", "energy_meV_per_magnetic_atom": 0}, {"order": "spins opposed in 1/4 of the Mn–Mn pairs at 2.76 Å, half at 3.67 Å and half at 4.60 Å", "energy_meV_per_magnetic_atom": 70}, {"order": "spins opposed in 1/4 of the Mn–Mn pairs at 2.76 Å, half at 3.67 Å and 3/4 at 4.60 Å", "energy_meV_per_magnetic_atom": 70}, {"order": "spins opposed in half of the Mn–Mn pairs at 2.76 Å, none at 3.67 Å and half at 4.60 Å", "energy_meV_per_magnetic_atom": 96}, {"order": "spins opposed in all of the Mn–Mn pairs at 2.76 Å, none at 3.67 Å and all at 4.60 Å", "energy_meV_per_magnetic_atom": 232}]}, "measured": ["Measured on MnAl (τ, P4/mmm): ordered moment 1.94 μB (for Mn).", "Measured on MnAl (phase not stated): saturation magnetisation 0.704 T.", "Measured on MnAl (phase not stated): saturation magnetisation 0.73 T.", "Measured on MnAl (L1_0, P4/mmm): saturation magnetisation 0.704 T (298 K)."], "structure": {"origin_choice": 2, "cell": {"a": 3.673, "c": 8.257}, "sites": [["Mn", "4a", 0, 0.75, 0.125], ["Al", "4b", 0, 0.25, 0.375]], "relaxed_in": "r²SCAN", "starting_structure": "a calculated one from the Alexandria database"}, "ground_state": {"method": "r²SCAN", "program": "dft", "energy_above_hull_meV_per_atom": 37}, "notes_on_the_results": {"notes": ["By their coarse meshes of k-points, the list's energies can be several meV off.", "The polarisation is averaged over about 0.1 eV, and is negative since it favours the minority spin.", "In a separate calculation of its elastic constants at 0 K, a strain lowered the structure's energy, so it came out mechanically unstable. These values are for it undistorted.", "The crystal lies 37 meV per atom above another structure of this formula, one from the Materials Project in space group P4/mmm.", "This is the lowest state found from seven collinear starts. The list's distances and energies, per Mn, are from rougher runs with fewer k-points, on the structure relaxed from parallel spins. With the two compared states relaxed and with the full k-points, the best other state (spins opposed in half of the pairs at 2.76 Å, none at 3.67 Å and half at 4.60 Å) lies 42 meV per Mn higher. The list leaves out further states, from +194 up.", "The best other state, which lay at +96 meV per Mn in the rougher runs, has relaxed into a structure that differs from the ground state's by a strain of up to 4.8%. A start with parallel spins that is relaxed from there reaches no clearly lower form."]}}